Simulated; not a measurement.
{"formula": "CaOsO3", "space_group": "Pnma", "property": "Bader charges", "method": {"name": "r²SCAN, with Bader's analysis of the density", "program": "our DFT code", "known_error": "In our tests on over 100 crystals, our DFT code's and VASP's mean charges of an element differed by 0.01 e in the median, and by about 0.3 e at most, in perchlorates, where our DFT code's match a calculation with all the electrons."}, "notes": ["A Bader charge is not an oxidation state: in a salt it's usually smaller, and in an alloy it also counts how the atoms share the space.", "Our own script averages the atoms' charges, and gives any maximum of the density on a bond between two like atoms of a non-metal or metalloid to those atoms.", "Electrons between the atoms, as in an electride, count as an atom's unless the density has a maximum there.", "The values leave out spin–orbit coupling.", "The remaining notes are on the crystal's structure and ground state.", "Without a U, r²SCAN can turn an insulating oxide or halide with moments into a metal.", "The magnetic orders were compared without spin–orbit coupling, which is strong on Os, and can change which is lowest.", "r²SCAN can give a metal moments that are too large, or that the real one lacks, and can choose the wrong order."], "caution": "The crystal's structure or ground state is in some doubt; see the notes after the results.", "structure": {"cell": {"a": 5.614, "b": 7.669, "c": 5.335}, "sites": [["Ca", "4c", 0.0631, 0.25, 0.48], ["Os", "4a", 0, 0, 0], ["O", "4c", 0.4694, 0.25, 0.6032], ["O", "8d", 0.201, 0.5488, 0.6945]], "relaxed_in": "r²SCAN", "starting_structure": "a calculated one from the Open Quantum Materials Database"}, "values": {"mean_charges_e": {"Ca": 1.6, "Os": 1.97, "O": -1.19}, "mean_basin_volumes_Å3": {"Ca": 11.0, "Os": 11.8, "O": 11.6}}, "ground_state": {"method": "r²SCAN", "program": "our DFT code", "energy_above_hull_meV_per_atom": 86, "magnetic_order": "antiferromagnetic", "kind_of_order_is_decided_in_this_method": false}, "notes_on_the_results": {"notes": ["The remaining notes are on the crystal's structure and ground state.", "Another structure of this formula, one from OQMD in space group C2/m, lies 19 meV per atom below the crystal.", "The magnetic order is undecided, since the lowest states are too close to rank with confidence.", "By the formula's charges, its Os has four 5d electrons, and in an octahedron spin–orbit coupling usually leaves such an ion with no moment (J = 0). So the real crystal may well have no moments on Os, and no order of them. In our tests K₂OsBr₆ and Ba₂YIrO₆ kept their moments even with the coupling, though both are really non-magnetic (Warzanowski et al., doi:10.1103/PhysRevB.108.125120, 2023; and Hammerath et al., arXiv:1707.06027, 2017)."]}, "run_times": {"this_property": ["Our DFT code, r²SCAN single point with Bader charges (40 atoms, 196 k-points, spin-polarised): 78 s on 16 vCPUs (AMD EPYC)."]}}